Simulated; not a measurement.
{"formula": "Hf2NiCu3", "space_group": "P4mm", "property": "optical response and colour of a metal", "method": {"name": "r²SCAN", "program": "dft", "known_error": "In our tests on 21 metals, its reflectance near 633 nm missed the measured one by 4 percentage points in the median, but by 19 to 28 in copper, TiN and AuAl₂, and in an earlier test by 38 in VN."}, "notes": ["The spectrum is that of independent particles, without local fields or spin–orbit coupling. The free electrons' damping isn't calculated, but taken as 0.1 eV. The transitions between bands are smeared by 0.1 eV, and their lifetimes, which would smooth peaks and dips, are left out.", "A reflectance is a flat surface's at normal incidence, and the colour is that of its mirror reflection in daylight. They and ε are means over polarisations. The film is free-standing and has that mean ε, and the sunlight is AM1.5G. The sphere is far smaller than the wavelength, and a value for a range is a mean over photon energy.", "r²SCAN puts the filled d bands of Cu too high, so any transitions from them begin too low, in a true metal by some tenths of an eV. These are the figures of the magnetic order that is given, and can change much with that order. The plasma energy and colour can be far off if the moments are false.", "The lowest plasmon is taken as the first energy at which ε₁ rises through zero with an ε₂ under 2, or under 5 if that zero is sharp. The strongest peak of energy loss can lie far higher. Over 8 eV ε₁ often grazes zero, so the plasmon can be many eV wide, and another zero could have counted. Its energy hasn't been tested against measurement."], "caution": "The crystal's structure or ground state is in some doubt; see the notes after the results.", "structure": {"cell": {"a": 3.269, "c": 8.199}, "sites": [["Hf", "1a", 0, 0, 0], ["Hf", "1b", 0.5, 0.5, 0.4884], ["Ni", "1a", 0, 0, 0.3285], ["Cu", "1a", 0, 0, 0.6702], ["Cu", "1b", 0.5, 0.5, 0.17], ["Cu", "1b", 0.5, 0.5, 0.82]], "relaxed_in": "r²SCAN", "starting_structure": "a guess, made by putting other elements into a known structure and scaling its cell"}, "values": {"unscreened_plasma_energy_of_free_electrons_eV": 3.54, "least_unscreened_plasma_energy_over_polarisations_eV": 2.14, "polarisation_of_plasmon_and_onset": "across c", "lowest_plasmon_eV": 12.55, "interband_onset_eV": null, "reflectance_percent": {"450 nm": 49, "550 nm": 49, "633 nm": 47, "650 nm": 47}, "permittivity_at_633_nm": {"ε1": 12, "ε2": 18}, "interband_ε2": {"0.5 eV": 28, "0.75 eV": 20, "1 eV": 21, "1.25 eV": 17, "1.5 eV": 16, "2 eV": 19, "3 eV": 20, "5 eV": 11}, "colour_CIELAB": {"L*": 75, "a*": 0, "b*": -1, "C*": 1}, "sunlight_absorbed_by_an_opaque_piece_percent": 50, "daylight_through_a_10_nm_film_percent": 22, "width_of_hyperbolic_range_eV": 0.0, "absorption_of_a_small_sphere_in_water_um2_per_um3": {"400 to 700 nm": 10, "700 to 1350 nm": 5.4}, "mean_interband_ε2_from_800_to_2500_nm": 20}, "ground_state": {"method": "r²SCAN", "program": "dft", "energy_above_hull_meV_per_atom": 44, "magnetic_order": "ferromagnetic", "kind_of_order_is_decided_in_this_method": false}, "notes_on_the_results": {"notes": ["The free electrons' plasma energy is 3.54 eV (4.1 across c and 2.1 along c). The plasmon is given for light polarised across c, where the crystal conducts best. That polarisation's ε₁ first rises through zero at 0.88 eV, but with an ε₂ of 19 that is too damped to count as a plasmon. The lowest zero that is sharp, or has little loss, is the plasmon at 12.55 eV.", "Up to 8 eV, the mean ε₂ of the transitions between bands has a local peak of 21 at 2.9 eV. For light polarised across c, the ε₂ of the transitions between bands is already over 1 at 0.3 eV, the lowest energy that is looked at, so no onset is given. A clear window, in which it stays under 1 just above the plasmon, is looked for only where the plasmon lies under 5 eV.", "At 633 nm, depending on the polarisation, it reflects 47% across c and 49% along c, a contrast of 2 points.", "The absorption of a small sphere of it in water has no strong, clear peak between 0.5 and 5 eV, but rises to 47 μm² per μm³ by 5 eV. The sphere's plasmon needs ε₁ near −3.5 and a small ε₂.", "From 2.95 eV to 3.89 eV, ε₁ is negative for one polarisation and positive for another, and that is the widest of several such stretches. But to count as hyperbolic it has to be larger in size than ε₂ in both, and no such range is 0.05 eV wide. Within that stretch it comes nearest at 3.40 eV, where ε is 4.0 + 16i across c and −5.9 + 16i along c.", "The remaining notes are on the crystal's structure and ground state.", "The magnetic order is undecided, since a rougher run with opposed spins, which are slight within the atomic spheres, ended near or below parallel spins and wasn't followed up. DFT often gives a metal weak moments that the real one lacks, so this one's may not be real."]}, "run_times": {"this_property": ["r²SCAN single point with independent-particle optics (6 atoms, 968 k-points, 484-point k-mesh for the optics, 107 bands, k·p interpolation between the k-points, spin-polarised): 2.2 min on 4 vCPUs (AMD EPYC)."]}}